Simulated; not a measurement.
{"formula": "BaAuGa", "space_group": "P2_13", "property": "Seebeck coefficient against doping and temperature", "of": {"carriers": "electrons"}, "method": {"name": "Boltzmann equation at a constant relaxation time, on HSE06's bands with spin–orbit coupling, as our own script fitted them to its levels and r²SCAN's", "program": "The DFT code and BoltzTraP2 26.3.1", "known_error": "In our tests on five undoped semimetals at 300 K, it had the wrong sign in two, and missed the measured coefficients by 8 to 79 μV/K, while it gave another, Fe₂VAl, a false gap of about 1 eV. In later tests with the DFT code on ScAs and WSi₂, whose bands overlap by over 1 eV, it had the right signs, and missed their small coefficients by up to 7 μV/K. Our only test on a doped crystal whose bands overlap by over 0.1 eV in r²SCAN was Cu₃SbSe₄, which is really a semiconductor, and there it missed measured coefficients by up to 370 μV/K."}, "notes": ["BoltzTraP2 interpolated the bands from 563 k-points that symmetry leaves distinct, and misses further points near the edges by about 4 meV.", "Each mass is that of one parabolic band with as many electrons and the same conductivity or Seebeck coefficient. Those are of the electrons alone, and count the undoped crystal's own among them.", "While one sign of carrier conducts, the coefficient depends on how the relaxation time changes with energy, and not on its length. The second set of values has scattering in proportion to the density of states, which in doped crystals missed measurements by more, nearly always falling short, and sometimes had the wrong sign. Among undoped semimetals it had the measured sign in CoSi, NbP, NbAs, TaAs and ScAs, but on r²SCAN's bands not in Fe₂VAl.", "Doping only moves the Fermi level in the static crystal's bands, which is crude at 10²¹ per cm³. Phonon drag and polarons are left out, and whether the crystal can be so doped or so heated isn't calculated."], "caution": "Some of these results are doubtful; see the notes after them.", "values": {"net_doping_per_cm3": [1e+18, 1e+19, 1e+20, 1e+21], "seebeck_coefficient_microvolt_per_K": {"300 K": [10, 10, 10, 1], "600 K": [21, 20, 19, 2], "900 K": [28, 28, 27, 7]}, "seebeck_coefficient_with_scattering_by_density_of_states_microvolt_per_K": {"300 K": [-7, -7, -6, -1], "600 K": [-12, -12, -11, -1], "900 K": [-14, -14, -13, 2]}, "conductivity_over_relaxation_time_1e18_per_ohm_m_s": {"300 K": [77, 76, 75, 66], "600 K": [78, 78, 76, 69], "900 K": [80, 80, 79, 71]}, "undoped_seebeck_coefficient_microvolt_per_K": {"300 K": 10, "600 K": 21, "900 K": 28}, "undoped_seebeck_coefficient_with_scattering_by_density_of_states_microvolt_per_K": {"300 K": -7, "600 K": -12, "900 K": -14}, "undoped_conductivity_over_relaxation_time_1e18_per_ohm_m_s": {"300 K": 77, "600 K": 78, "900 K": 80}, "undoped_carriers_of_each_sign_per_cm3": {"300 K": 6.8e+20, "600 K": 7.1e+20, "900 K": 7.9e+20}, "fermi_level_above_the_conduction_band_bottom_eV": {"300 K": [0.35, 0.35, 0.37, 0.52], "600 K": [0.36, 0.36, 0.38, 0.52], "900 K": [0.37, 0.38, 0.39, 0.52]}, "conductivity_mass_in_electron_masses": {"300 K": [0.68, 0.68, 0.68, 0.72], "600 K": [0.69, 0.69, 0.69, 0.74], "900 K": [0.71, 0.71, 0.72, 0.77]}, "seebeck_mass_in_electron_masses": {"300 K": [0.74, 0.74, 0.74, 0.69], "600 K": [0.74, 0.74, 0.74, 0.71], "900 K": [0.74, 0.74, 0.73, 0.69]}, "overlap_of_these_bands_eV": 0.88}, "structure": {"cell": {"a": 6.969}, "sites": [["Ba", "4a", 0.1133, 0.1133, 0.1133], ["Au", "4a", 0.8359, 0.8359, 0.8359], ["Ga", "4a", 0.4119, 0.4119, 0.4119]], "relaxed_in": "r²SCAN", "starting_structure": "a calculated one from the Materials Cloud three-dimensional crystals database, as copied in the data set Massive Atomic Diversity"}, "ground_state": {"method": "r²SCAN", "program": "dft", "energy_above_hull_meV_per_atom": 0, "magnetic_order": "none"}, "notes_on_the_results": {"notes": ["The bands are r²SCAN's, corrected by a fit to HSE06's own levels at 58 k-points. Near the edges the fit misses a point that is left out of it by about 19 meV, on average.", "The bands have an overlap of 0.88 eV, against an overlap of 0.68 eV in r²SCAN with spin–orbit coupling. A narrow gap or an overlap can change much with the method, and these results with it.", "Within 0.3 eV of their bottom, the conduction bands have minima at Γ (one valley). Near the valence band's top the fit misses one of HSE06's own levels by 30 meV.", "If the real crystal has a gap, even HSE06 may leave it too narrow or closed, since the structure was relaxed without one, which can move the bonds that set it.", "The undoped crystal's own electrons and holes change the coefficient by 10 μV/K or more up to 10²¹ per cm³ at 300 K, up to 10²¹ at 600 K and up to 10²¹ at 900 K, and the second set's often at heavier doping and lower temperature too. Those values, of which some even have their sign reversed, hang on the overlap, and on giving electrons and holes the same relaxation time.", "The undoped values hang on the overlap, and the coefficient above all on the assumption that electrons and holes have the same relaxation time. At 300, 600 and 900 K the two sets disagree even in its sign, so the bands alone don't settle it.", "No doping that was calculated gives the coefficient the carriers' own sign, so they have no power factor."]}, "run_times": {"this_property": ["r²SCAN+SOC single point with band energies, 12 runs (12 atoms, 250 k-points): from 26 s (bands at 4 k-points) to 2.0 min (bands at 90 k-points) on 16 vCPUs (AMD EPYC), summing to 15 min.", "Gaussian-process model of a hybrid's correction to the bands, 5 runs: 3 s each on 4 vCPUs (AMD EPYC), summing to 15 s.", "HSE06+SOC single point with band energies, 9 runs (12 atoms, 3×3×3 k-mesh, bands at 6 k-points, light settings): 4.3 to 6.3 min each on 32 vCPUs (AMD EPYC), summing to 45 min.", "BoltzTraP2, band interpolation and Boltzmann transport (12 atoms, 28 bands, 563 irreducible k-points): 8 s on 4 vCPUs (AMD EPYC).", "BoltzTraP2, band interpolation and search for valleys (12 atoms, 28 bands, 563 irreducible k-points): 7 s on 4 vCPUs (AMD EPYC).", "Together these used 28 vCPU-hours."]}}